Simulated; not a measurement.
{"formula": "Ba3V(BO3)3", "space_group": "R-3", "property": "a calculation that gave no result", "of": {"calculation": "magnetocrystalline anisotropy", "settings": {"functional": "r2SCAN", "self-consistent": false}}, "method": {"name": "magnetocrystalline anisotropy, for the crystal as relaxed in r²SCAN+U (U = 1 eV on V)", "program": "dft"}, "notes": ["The remaining notes are on the crystal's structure and ground state.", "In our tests on oxides, the gap in r²SCAN with a U missed measured ones by 0.5 eV on average, and was about as often too wide as too narrow.", "r²SCAN+U can choose the wrong magnetic order, or give one to a crystal that really has none."], "caution": "The crystal's structure or ground state is in some doubt; see the notes after the results.", "structure": {"cell": {"a": 12.641, "c": 9.233}, "sites": [["Ba", "18f", 0.0388, 0.4714, 0.3035], ["V", "3a", 0, 0, 0], ["V", "3b", 0, 0, 0.5], ["B", "18f", 0.0532, 0.1794, 0.233], ["O", "18f", 0.014, 0.258, 0.1897], ["O", "18f", 0.0286, 0.8872, 0.1379], ["O", "18f", 0.0461, 0.1503, 0.3791]], "relaxed_in": "r²SCAN+U (U = 1 eV on V)", "starting_structure": "a guess, made by putting other elements into another crystal's structure, and relaxing or resizing it with learned potentials"}, "ground_state": {"method": "r²SCAN+U", "program": "dft", "energy_above_hull_meV_per_atom": 0, "magnetic_order": "ferromagnetic", "kind_of_order_is_decided_in_this_method": false}, "notes_on_the_results": {"notes": ["The anisotropy is not settled, since spin–orbit coupling cants the spins or mixes the levels too strongly for second variation to hold. Second variation gives K = 0.76 MJ/m³, which isn't given as a value. Spin–orbit coupling is added to the collinear state by second variation. In r²SCAN the spin moments within atomic spheres are V1 1.61, V2 1.52 μB. This calculation leaves out the U, so its moments and gap differ from the ground state's. The net spin moment gives μ₀M = 0.11 T. Without spin–orbit coupling, and on a rough k-mesh, the gap is about 0.8 eV. The finest k-mesh has 432 points, with 229 empty bands and a smearing of 0.05 eV.", "The remaining notes are on the crystal's structure and ground state.", "The magnetic order is undecided, since the lowest states are too close to rank with confidence."]}, "run_times": {"this_calculation": ["r²SCAN single point with force-theorem magnetic anisotropy, 3 runs (32 atoms, spin-polarised): from 41 s (3×3×3 k-mesh) to 6.4 min (54 k-points, 432-point k-mesh for the non-self-consistent bands) on 16 vCPUs (AMD EPYC), summing to 8.2 min.", "pymatgen, Ewald sums of magnetic dipoles: 1 s on 4 vCPUs (AMD EPYC).", "Together these used 2.2 vCPU-hours."]}}